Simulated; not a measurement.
{"formula": "Hf3Pd4As4", "space_group": "Pm", "property": "Seebeck coefficient against doping and temperature", "of": {"carriers": "holes"}, "method": {"name": "Boltzmann equation at a constant relaxation time, on r²SCAN's bands with spin–orbit coupling", "program": "The DFT code and BoltzTraP2 26.3.1", "known_error": "In our tests on six undoped semimetals at 300 K, it had the wrong sign in four, and missed the measured coefficients by 9 to 177 μV/K. In later tests with the DFT code on ScAs and WSi₂, whose bands overlap by over 1 eV, it had the right signs, and missed their small coefficients by up to 7 μV/K. Our only test on a doped crystal whose bands overlap by over 0.1 eV in r²SCAN was Cu₃SbSe₄, which is really a semiconductor, and there it missed measured coefficients by up to 340 μV/K."}, "notes": ["BoltzTraP2 interpolated the bands from 732 k-points that symmetry leaves distinct, and misses further points near the edges by about 1 meV.", "Each mass is that of one parabolic band with as many holes and the same conductivity or Seebeck coefficient. Those are of the holes alone, and count the undoped crystal's own among them.", "The values without an axis are for grains of all orientations side by side. In so low a symmetry the axes are the conductivity's principal ones, which are found anew at each doping and temperature.", "While one sign of carrier conducts, the coefficient depends on how the relaxation time changes with energy, and not on its length. The second set of values has scattering in proportion to the density of states, which in doped crystals missed measurements by more, nearly always falling short, and sometimes had the wrong sign. Among undoped semimetals it had the measured sign in CoSi, NbP, NbAs, TaAs and ScAs, but on r²SCAN's bands not in Fe₂VAl.", "Doping only moves the Fermi level in the static crystal's bands, which is crude at 10²¹ per cm³. Phonon drag and polarons are left out, and whether the crystal can be so doped or so heated isn't calculated."], "caution": "Some of these results are doubtful; see the notes after them.", "structure": {"cell": {"a": 6.593, "b": 3.894, "c": 7.689, "beta": 90.56}, "sites": [["Hf", "1a", 0, 0, 0], ["Hf", "1a", 0.4949, 0, 0.1302], ["Hf", "1b", 0.5782, 0.5, 0.5094], ["Pd", "1a", 0.4103, 0, 0.7562], ["Pd", "1a", 0.8945, 0, 0.3808], ["Pd", "1b", 0.1898, 0.5, 0.2571], ["Pd", "1b", 0.6767, 0.5, 0.8796], ["As", "1a", 0.2965, 0, 0.445], ["As", "1a", 0.818, 0, 0.6942], ["As", "1b", 0.27, 0.5, 0.9343], ["As", "1b", 0.7831, 0.5, 0.1934]], "relaxed_in": "r²SCAN", "starting_structure": "a calculated one from the Open Quantum Materials Database"}, "values": {"net_doping_per_cm3": [1e+18, 1e+19, 1e+20, 1e+21], "seebeck_coefficient_microvolt_per_K": {"300 K": [-15, -14, -4, 26], "600 K": [1, 2, 13, 44], "900 K": [8, 9, 17, 51]}, "seebeck_coefficient_with_scattering_by_density_of_states_microvolt_per_K": {"300 K": [17, 18, 23, 0], "600 K": [15, 15, 16, 3], "900 K": [14, 14, 14, 6]}, "seebeck_coefficient_by_axis_microvolt_per_K": {"best conducting": {"300 K": [-26, -25, -16, 37], "600 K": [-5, -3, 10, 58], "900 K": [12, 13, 23, 64]}, "second": {"300 K": [2, 4, 16, 14], "600 K": [8, 9, 23, 29], "900 K": [2, 3, 14, 42]}, "third": {"300 K": [-19, -19, -17, 18], "600 K": [0, 0, 0, 29], "900 K": [6, 6, 5, 26]}}, "conductivity_over_relaxation_time_1e18_per_ohm_m_s": {"300 K": [15, 15, 15, 33], "600 K": [18, 18, 18, 30], "900 K": [21, 21, 21, 29]}, "conductivity_over_relaxation_time_by_axis_1e18_per_ohm_m_s": {"best conducting": {"300 K": [22, 22, 20, 50], "600 K": [25, 25, 25, 47], "900 K": [30, 30, 31, 46]}, "second": {"300 K": [16, 16, 17, 32], "600 K": [19, 19, 19, 30], "900 K": [21, 21, 21, 28]}, "third": {"300 K": [8.0, 8.0, 7.5, 16], "600 K": [9.7, 9.7, 9.7, 14], "900 K": [11, 11, 12, 14]}}, "undoped_seebeck_coefficient_microvolt_per_K": {"300 K": -15, "600 K": 0, "900 K": 8}, "undoped_seebeck_coefficient_with_scattering_by_density_of_states_microvolt_per_K": {"300 K": 17, "600 K": 15, "900 K": 14}, "undoped_seebeck_coefficient_by_axis_microvolt_per_K": {"best conducting": {"300 K": -26, "600 K": -5, "900 K": 12}, "second": {"300 K": 2, "600 K": 8, "900 K": 2}, "third": {"300 K": -19, "600 K": 0, "900 K": 6}}, "undoped_conductivity_over_relaxation_time_1e18_per_ohm_m_s": {"300 K": 15, "600 K": 18, "900 K": 21}, "undoped_conductivity_over_relaxation_time_by_axis_1e18_per_ohm_m_s": {"best conducting": {"300 K": 22, "600 K": 25, "900 K": 30}, "second": {"300 K": 16, "600 K": 19, "900 K": 21}, "third": {"300 K": 8.0, "600 K": 9.7, "900 K": 11}}, "undoped_carriers_of_each_sign_per_cm3": {"300 K": 1.6e+20, "600 K": 2.2e+20, "900 K": 3.2e+20}, "fermi_level_below_the_valence_band_top_eV": {"300 K": [0.19, 0.19, 0.21, 0.39], "600 K": [0.19, 0.2, 0.22, 0.38], "900 K": [0.2, 0.2, 0.22, 0.37]}, "conductivity_mass_in_electron_masses": {"300 K": [0.51, 0.51, 0.54, 0.86], "600 K": [0.6, 0.6, 0.62, 0.95], "900 K": [0.74, 0.75, 0.77, 1.1]}, "seebeck_mass_in_electron_masses": {"300 K": [0.56, 0.56, 0.62, 0.88], "600 K": [0.72, 0.73, 0.76, 0.85], "900 K": [0.8, 0.81, 0.82, 0.86]}, "highest_power_factor_over_relaxation_time_1e10_W_per_m_K2_s": {"300 K": 4.4, "600 K": 6.7, "900 K": 7.6}, "doping_at_that_power_factor_per_cm3": {"300 K": 5e+20, "600 K": 7e+20, "900 K": 1e+21}, "seebeck_coefficient_at_that_power_factor_microvolt_per_K": {"300 K": 44, "600 K": 51, "900 K": 51}, "overlap_of_these_bands_eV": 0.27}, "ground_state": {"method": "r²SCAN", "program": "dft", "energy_above_hull_meV_per_atom": 0, "magnetic_order": "none"}, "notes_on_the_results": {"notes": ["The undoped crystal's own electrons and holes change the coefficient by 10 μV/K or more up to 10²⁰ per cm³ at 300 K, up to 10²⁰ at 600 K and up to 10²¹ at 900 K, and the second set's often at heavier doping and lower temperature too. Those values, of which some even have their sign reversed, hang on the overlap, and on giving electrons and holes the same relaxation time. r²SCAN can close a real gap. HSE06 gives these bands no gap.", "The bands have an overlap of 0.27 eV, against an overlap of 0.27 eV without spin–orbit coupling. A narrow gap or an overlap can change much with the method, and these results with it.", "Within 0.3 eV of their top, the valence bands have maxima at a point near k = (0.5, 0.03, 0) (2 valleys, in one spin–orbit branch). Here k is in the reciprocal axes of the conventional cell. Valleys with a barrier of under 15 meV between them count as one. Where the coupling parts the spins, a valley that is named for a point may lie beside it.", "If the real crystal has a gap, even HSE06 may leave it too narrow or closed, since the structure was relaxed without one, which can move the bonds that set it.", "The undoped values hang on the overlap, and the coefficient above all on the assumption that electrons and holes have the same relaxation time. At 300 K the two sets disagree even in its sign, so the bands alone don't settle it.", "The highest power factor is sought among the dopings of 10¹⁷ to 10²¹ per cm³ that give the coefficient the carriers' own sign, and leave the Fermi level within 0.5 eV of the overlap. At 900 K it is still rising at one of those limits. At 300, 600 and 900 K its coefficient is under 100 μV/K in size, so the carriers' own conduction of heat would leave a poor thermoelectric."]}, "run_times": {"this_property": ["r²SCAN+SOC single point with band energies, 6 runs (11 atoms, 270 k-points): from 51 s (bands at 59 k-points) to 3.8 min (bands at 130 k-points) on 16 vCPUs, summing to 17 min.", "BoltzTraP2, band interpolation and Boltzmann transport (11 atoms, 18 bands, 732 irreducible k-points): 38 s on 4 vCPUs (AMD EPYC).", "BoltzTraP2, band interpolation and search for valleys (11 atoms, 18 bands, 732 irreducible k-points): 27 s on 4 vCPUs (AMD EPYC).", "Together these used 4.6 vCPU-hours."]}}